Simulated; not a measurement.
{"formula": "Rb3AmF8", "space_group": "I4/mmm", "property": "magnetic ground state among collinear orders", "method": {"name": "r²SCAN", "program": "dft", "known_error": "On compounds of Ce, Yb and the actinides in our tests, it told rightly whether a magnet has a net moment or is an antiferromagnet in 29 of 41, and gave moments to 30 of 43 that have no magnetic order."}, "notes": ["The moments are spins alone, and a site's is that within a sphere whose radius is about 0.4 of its atom's shortest bond.", "The values with spin–orbit coupling rest on a further run, with no atom moved and the spins started along c. All the others leave it out.", "Nearly all the compounds of Am from which the hull is built are copies of like elements' compounds, so a missing competing phase is likelier than usual.", "A partly filled 5f shell has several states in r²SCAN, and a calculation can end in one that is up to 0.1 eV per atom above the lowest, with another gap and another ranking of the magnetic orders. In our tests against measurement, r²SCAN bound trivalent americium too weakly, by about 0.8 eV for each Am atom, and tetravalent by 0.4. So it can make americium divalent where it really isn't.", "The moments on americium are the spins alone, without the orbital moment, which opposes the spin and is usually as large or larger. The real moments on americium, and their order, may be quite different, or they may vanish.", "r²SCAN puts the filled 5f levels of americium too high and the empty ones too low, so the real gap may be much wider than r²SCAN's, as it was by 1.5 to 2 eV in our tests of three dioxides."], "caution": "Some of these results are doubtful; see the notes after them.", "structure": {"cell": {"a": 6.111, "c": 12.242}, "sites": [["Rb", "2a", 0, 0, 0], ["Rb", "4d", 0, 0.5, 0.25], ["Am", "2b", 0, 0, 0.5], ["F", "16m", 0.2045, 0.2045, 0.3951]], "relaxed_in": "r²SCAN", "starting_structure": "a guess, made by putting other elements into another crystal's structure, with its cell estimated from like compounds, by learned potentials and a fit to DFT's volumes"}, "values": {"magnetic_order": "ferromagnetic", "kind_of_order_is_decided_in_this_method": false, "net_moment_μB_per_formula_unit": 4.0, "magnetisation_T": 0.2, "site_moments_μB": {"Am": 3.81}, "with_spin_orbit": {"sizes_of_spin_moments_μB": {"Am": 3.59}, "net_spin_moment_μB_per_formula_unit": 3.83}, "without_it_on_the_same_k_points": {"sizes_of_spin_moments_μB": {"Am": 3.81}, "net_spin_moment_μB_per_formula_unit": 4.0}, "list_of_orders": [{"order": "spins opposed in all of the Am–Am pairs at 6.11 Å and half at 7.49 Å", "energy_meV_per_magnetic_atom": -0.1}, {"order": "spins opposed in none of the Am–Am pairs at 6.11 Å and all at 7.49 Å", "energy_meV_per_magnetic_atom": -0.1}, {"order": "parallel spins", "energy_meV_per_magnetic_atom": 0}, {"order": "spins opposed in half of the Am–Am pairs at 6.11 Å and half at 7.49 Å", "energy_meV_per_magnetic_atom": 0.1}]}, "ground_state": {"method": "r²SCAN", "program": "dft", "energy_above_hull_meV_per_atom": 0}, "notes_on_the_results": {"notes": ["By their coarse meshes of k-points, the list's energies can be several meV off.", "The lowest orders that were compared lie within 1 meV per magnetic atom of each other, so in this method the crystal would order only below about 10 K, if at all, unless other pairs of spins couple more strongly.", "The magnetic order is undecided, since the lowest states are too close to rank with confidence. One of them has opposed spins and no net moment, and the values are for another.", "This is the lowest state found from four collinear starts. The list's distances and energies, per Am, are from rougher runs with fewer k-points, on the structure relaxed from parallel spins. With the full k-points, and relaxed only where that promised a gain, the best other state lies within 0.1 meV per Am of it. In the rougher runs, an opposed order at +0.1 meV per Am has a gap in r²SCAN that is 0.06 eV wider than parallel spins'."]}}